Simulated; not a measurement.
{"series": "Ca on Sc's site in different crystals", "what_changes": "the host, in order of its band gap", "about": "These values are gathered from the members' own records, and the series may have further members that aren't given here. A pair of members is compared in the methods that have both. The methods disagree on it if two put it in opposite orders, each by more than any stated margin, and it's otherwise too close to tell if one is within that margin. Signs are counted likewise. A percentage is null where the mean size is within the margin. Agreement between methods doesn't show that they're right.", "quantities": [{"quantity": "the donor level, at which it stops being positive, in eV below the conduction-band bottom", "methods_and_checks": ["Each member is one guest atom in a supercell at one k-point, corrected for the cell's size, and usually by a larger cell in r²SCAN, which in narrow gaps has four. With VASP its structures were searched for in PBEsol and relaxed in r²SCAN, with rVV10 where that is named. The hybrids HSE06 and DD-RSH-CAM, in our DFT code, start mainly from those and from each other's, and r²SCAN's levels are set against HSE06's band edges, so the three aren't independent. Spin–orbit coupling is left out. Where an element has several sites, members may be on different ones. A value that isn't settled is left out, and the members' own records have further doubts. On 104 measured levels r²SCAN was 14% of the gap off on average, which passed our mark. It missed on 3d metals on a site and in Ge. On 105 measured levels HSE06 was 13% of the gap off on average, which passed our mark. It missed on 3d metals on a site, on interstitials and in Ge. On 98 measured levels DD-RSH-CAM was 16% of the gap off on average, which passed our mark. It missed on 3d metals on a site, on interstitials, in Ge, on single acceptors, on interstitial hydrogen and on 3d metals. The tests of the method as it's run here weren't blind: the calculation, and our rules for which values count, were refined after results on those cases had been seen, though nothing was fitted to them. In earlier blind tests against measurement, all three passed our mark on hydrogen and missed it on single donors, and r²SCAN passed it on 3d metals and missed it on single acceptors. A level in the gap is never negative, so the tally of signs says nothing here."], "members": [{"member": "Sc2O3 (Ia-3)", "note": "It is (+1/−1) in HSE06 and DD-RSH-CAM. It isn't settled in r²SCAN.", "HSE06": 4.8, "DD-RSH-CAM": 5.51}, {"member": "ScAl7N8 (Cm)", "note": "None is counted, though there may be one, in r²SCAN.", "HSE06": 4.82, "DD-RSH-CAM": 4.67}], "agreement": {"margin": 0.05, "DD-RSH-CAM against HSE06": {"on_each_member's_sign": {"agree": 2, "disagree": 0}, "on_each_pair's_order": {"agree": 0, "disagree": 0, "too_close_to_tell": 1}, "mean_difference": 0.28, "mean_absolute_difference_as_percent_of_the_mean_size": 8.9, "mean_absolute_difference_in_changes_between_members_as_percent_of_their_mean_size": null}}}, {"quantity": "the acceptor level, at which it turns negative, in eV above the valence-band top", "methods_and_checks": ["Each member is one guest atom in a supercell at one k-point, corrected for the cell's size, and usually by a larger cell in r²SCAN, which in narrow gaps has four. With VASP its structures were searched for in PBEsol and relaxed in r²SCAN, with rVV10 where that is named. The hybrids HSE06 and DD-RSH-CAM, in our DFT code, start mainly from those and from each other's, and r²SCAN's levels are set against HSE06's band edges, so the three aren't independent. Spin–orbit coupling is left out. Where an element has several sites, members may be on different ones. A value that isn't settled is left out, and the members' own records have further doubts. On 104 measured levels r²SCAN was 14% of the gap off on average, which passed our mark. It missed on 3d metals on a site and in Ge. On 105 measured levels HSE06 was 13% of the gap off on average, which passed our mark. It missed on 3d metals on a site, on interstitials and in Ge. On 98 measured levels DD-RSH-CAM was 16% of the gap off on average, which passed our mark. It missed on 3d metals on a site, on interstitials, in Ge, on single acceptors, on interstitial hydrogen and on 3d metals. The tests of the method as it's run here weren't blind: the calculation, and our rules for which values count, were refined after results on those cases had been seen, though nothing was fitted to them. In earlier blind tests against measurement, all three passed our mark on hydrogen and missed it on single donors, and r²SCAN passed it on 3d metals and missed it on single acceptors. A level in the gap is never negative, so the tally of signs says nothing here."], "members": [{"member": "Sc2O3 (Ia-3)", "note": "It is (+1/−1) in HSE06 and DD-RSH-CAM. It rests on a trapped carrier's orbital in r²SCAN.", "r²SCAN": 0.89, "HSE06": 0.92, "DD-RSH-CAM": 1.77}, {"member": "ScAl7N8 (Cm)", "note": "It rests on a trapped carrier's orbital in r²SCAN.", "r²SCAN": 1.7, "HSE06": 1.33, "DD-RSH-CAM": 1.94}], "agreement": {"margin": 0.05, "all methods": {"on_each_member's_sign": {"agree": 2, "disagree": 0}, "on_each_pair's_order": {"agree": 1, "disagree": 0}}, "HSE06 against r²SCAN": {"on_each_member's_sign": {"agree": 2, "disagree": 0}, "on_each_pair's_order": {"agree": 1, "disagree": 0}, "mean_difference": -0.17, "mean_absolute_difference_as_percent_of_the_mean_size": 15.4, "mean_absolute_difference_in_changes_between_members_as_percent_of_their_mean_size": 49.4}, "DD-RSH-CAM against r²SCAN": {"on_each_member's_sign": {"agree": 2, "disagree": 0}, "on_each_pair's_order": {"agree": 1, "disagree": 0}, "mean_difference": 0.56, "mean_absolute_difference_as_percent_of_the_mean_size": 43.2, "mean_absolute_difference_in_changes_between_members_as_percent_of_their_mean_size": 79.0}}}, {"quantity": "formation energy from the elements at 0 K, with the Fermi level in mid-gap, in eV", "methods_and_checks": ["The guest comes from its element at 0 K, and any atom that it replaces returns to its own, so no compound limits their chemical potentials. The Fermi level is in the middle of HSE06's gap, and each method has its own lowest charge there. The elements have r²SCAN's structures and magnetic orders in each method, but for weak moments and moves worth under 0.05 eV, and any change that r²SCAN found in a larger supercell is added in each. Unless it's noted otherwise, the r²SCAN and rev-vdW-DF2 values are VASP's, shifted by our DFT code's difference from it on single points in r²SCAN. The HSE06 value comes from the same code and supercells as its levels, with no dispersion forces. The rev-vdW-DF2 value comes from single points in VASP on r²SCAN's structures and spins, at each charge within 0.5 eV of the lowest in r²SCAN. HSE06's and rev-vdW-DF2's formation energies haven't been checked against measurements."], "members": [{"member": "Sc2O3 (Ia-3)", "note": "HSE06's value rests on elemental Sc, and a hybrid is poorly suited to a metal with partly filled d bands.", "r²SCAN": 2.54, "HSE06": 2.85, "rev-vdW-DF2": 2.17}, {"member": "ScAl7N8 (Cm)", "note": "HSE06's value rests on elemental Sc, and a hybrid is poorly suited to a metal with partly filled d bands.", "r²SCAN": 3.38, "HSE06": 3.56, "rev-vdW-DF2": 3.07}], "agreement": {"margin": 0.1, "all methods": {"on_each_member's_sign": {"agree": 2, "disagree": 0}, "on_each_pair's_order": {"agree": 1, "disagree": 0}}, "HSE06 against r²SCAN": {"on_each_member's_sign": {"agree": 2, "disagree": 0}, "on_each_pair's_order": {"agree": 1, "disagree": 0}, "mean_difference": 0.245, "mean_absolute_difference_as_percent_of_the_mean_size": 8.3, "mean_absolute_difference_in_changes_between_members_as_percent_of_their_mean_size": 15.5}, "rev-vdW-DF2 against r²SCAN": {"on_each_member's_sign": {"agree": 2, "disagree": 0}, "on_each_pair's_order": {"agree": 1, "disagree": 0}, "mean_difference": -0.34, "mean_absolute_difference_as_percent_of_the_mean_size": 11.5, "mean_absolute_difference_in_changes_between_members_as_percent_of_their_mean_size": 7.1}}}]}